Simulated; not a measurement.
{"formula": "BiInS3", "space_group": "P2_1/m", "property": "large polarons", "method": {"name": "r²SCAN+rVV10, by Fröhlich's model and Feynman's solution of it, from the band masses, the Born charges and the vibrations at Γ, with the response to a field in r²SCAN", "program": "dft", "known_error": "In our tests on six simple semiconductors and halides, the electrons' coupling lay within 20% of the value that follows from measurements in five (listed by Devreese, arXiv:cond-mat/0004497) and was half of it in CuCl (whose measured phonon we took from memory), and holes, edges of d or f bands and compounds of Pb, Bi or Po weren't tested."}, "notes": ["Spin–orbit coupling is left out. Where an edge is made of the levels of Bi or In, other than s levels, it can change that carrier's mass severalfold, and the other values change with the mass.", "Masses are in electron masses, at the polar phonons' energy from each band edge, and α is the Fröhlich coupling. The model leaves out short-range forces, which can trap a carrier whatever its α.", "Here k is in the reciprocal vectors of the cell that is given.", "The remaining notes are on the crystal's structure and ground state.", "Without spin–orbit coupling, the gap in r²SCAN+rVV10 of a compound of Pb, Bi or Po can be far wider than the real one, as it is in PbTe and Bi₂Te₃.", "With spin–orbit coupling a gap in r²SCAN+rVV10 is usually too narrow, so it needn't be nearer the real one than the gap without."], "caution": "The crystal's structure or ground state is in some doubt; see the notes after the results.", "values": {"electron_frohlich_coupling": 1.01, "electron_polaron_binding_meV": 30, "electron_polaron_mass_m_e": 0.37, "hole_frohlich_coupling": 1.61, "hole_polaron_binding_meV": 49, "hole_polaron_mass_m_e": 1.1, "mean_longitudinal_polar_phonon_meV": 30}, "structure": {"cell": {"a": 6.535, "b": 3.887, "c": 9.791, "beta": 92.66}, "sites": [["Bi", "2e", 0.1092, 0.25, 0.3512], ["In", "2e", 0.7436, 0.25, 0.9946], ["S", "2e", 0.0713, 0.25, 0.851], ["S", "2e", 0.4269, 0.25, 0.1474], ["S", "2e", 0.748, 0.25, 0.4799]], "relaxed_in": "r²SCAN+rVV10", "starting_structure": "a calculated one from the Materials Project"}, "ground_state": {"method": "r²SCAN+rVV10", "program": "dft", "energy_above_hull_meV_per_atom": 29, "magnetic_order": "none"}, "notes_on_the_results": {"notes": ["ε∞ is 8.96 and ε₀ is 35.0, and 1/ε∞ − 1/ε₀, as a mean over directions, is 0.0812. The longitudinal polar modes that screen most lie between 17 and 37 meV.", "Electrons, at a point near k = (0, 0, 0.33): the conductivity mass is 0.31, and α uses ⟨√m⟩² = 0.33. Summed over the polar modes, α is 1.01, and with a mean phonon of 30 meV the length √(ħ/2mω) is 19.9 Å. The polaron is bound by 30.3 meV, and its mass is 0.37.", "Holes, at a point near k = (0.13, 0.24, 0.44): the conductivity mass is 0.78, and α uses ⟨√m⟩² = 0.83. Summed over the polar modes, α is 1.61, and with a mean phonon of 30 meV the length √(ħ/2mω) is 12.4 Å. The polaron is bound by 49.1 meV, and its mass is 1.1. By direction and band, the masses run from about 0.58 to 1.9 or more, so one mass stands for them only roughly. At 0.39 Å⁻¹ from this edge the band is still within 0.03 eV of it, where even the heaviest fitted mass would put it 0.31 eV away. So these carriers are heavier along that way than the model takes them to be, and their values are rough.", "The remaining notes are on the crystal's structure and ground state.", "The crystal lies 29 meV per atom above another structure of this formula, one built by analogy with a form of InSbS₃, in space group Pnma."]}, "run_times": {"this_property": ["r²SCAN+rVV10 finite-difference Γ-point phonons with their ground state (10 atoms, 60 k-points): 56 s on 16 vCPUs (AMD EPYC).", "r²SCAN DFPT permittivity and Born charges with their ground state (10 atoms, 60 k-points, further k-points of its own for the field's response): 39 s on 16 vCPUs (AMD EPYC).", "r²SCAN+rVV10 single point with band energies, 2 runs (10 atoms, 36 k-points): 8 s (bands at 196 k-points) and 18 s (bands at 393 k-points) on 16 vCPUs (AMD EPYC).", "r²SCAN+rVV10 single point with band energies (10 atoms, 36 k-points, bands at 1 k-point): 7 s on 4 vCPUs (AMD EPYC).", "Together these used 33 vCPU-minutes."]}}